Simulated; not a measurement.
{"formula": "Bi2Te2Se", "space_group": "R-3m", "property": "point defect", "of": {"defect": "Eu on Bi's site"}, "method": {"name": "r²SCAN+rVV10 supercell at one k-point, searched from several starting structures in PBEsol, corrected for its size, and set against HSE06's band edges", "program": "VASP 6.6.1, with our DFT code for the band edges and the permittivity, and pydefect 0.10.1 for the correction", "known_error": "Levels of a 4f shell weren't checked against measurement, but in r²SCAN Eu's lay 1.1 and 2.9 eV nearer the valence band, in two crystals, than an empirical model of spectra puts them; formation energies were 0.5 eV off for Schottky and Frenkel pairs, nearly all in halides, and a like calculation of neutral oxygen vacancies was 0.8 eV off."}, "notes": ["Charges from 0 to −2 were calculated, in a supercell of 50 atoms whose images lie 11.4 Å apart. There, at one mean-value k-point, away from Γ, VASP relaxed eight defect structures with PBEsol, and then, with r²SCAN+rVV10, the best at each charge that the defect held. A relaxation stops, often at its first step in the second functional, once it is predicted to gain under 4 meV more in the first or 8 meV in the second, and that gain is counted. One that runs out of steps may have up to 50 meV left. The size correction (after Kumagai and Oba) uses a static permittivity of 18 to 83 by axis.", "The remaining notes are on the crystal's structure and ground state.", "The ground state's two gaps alone don't show whether spin–orbit coupling has inverted the bands.", "Without spin–orbit coupling, the gap in r²SCAN+rVV10 of a compound of Pb, Bi or Po can be far wider than the real one, as it is in PbTe and Bi₂Te₃.", "With spin–orbit coupling a gap in r²SCAN+rVV10 is usually too narrow, unless the bands are inverted, so it needn't be nearer the real one than the gap without."], "caution": "Some of these results are doubtful; see the notes after them.", "structure": {"cell": {"a": 4.303, "c": 30.935}, "sites": [["Bi", "6c", 0, 0, 0.3931], ["Te", "6c", 0, 0, 0.2168], ["Se", "3a", 0, 0, 0]], "relaxed_in": "r²SCAN+rVV10", "starting_structure": "a calculated one from the Materials Project"}, "values": {"host_band_gap_eV": 0.71, "stable_charges": [0, -1], "further_charges_may_be_stable": true, "transition_levels": [{"charges": "0/-1", "above_valence_band_eV": 0.29, "below_conduction_band_eV": 0.42}], "formation_energy_with_fermi_level_at_valence_band_top_eV": {"0": 0.69, "-1": 0.97, "-2": 2.19}, "formation_energy_with_fermi_level_in_mid_gap_eV": 0.62, "growth_for_these_energies": {"favours_the_defect": "most", "chemical_potentials_from_elements_at_0_K_eV": {"Eu": -4.35, "Bi": -0.67}, "in_equilibrium_with": ["elemental Te", "solid Bi₂Te₃ from the Materials Project", "solid Eu₃Se₄ (structure by analogy)"]}, "unpaired_electrons": {"0": 6, "-1": 7}, "capture_of_a_carrier": {"charge_before": 0, "captures": "electron", "zero_phonon_line_eV": 0.42, "relaxation_energy_eV": 0.07, "mean_phonon_energy_meV": null, "huang_rhys_factor": null, "classical_barrier_to_nonradiative_capture_eV": null, "emission_peak_if_radiative_eV": 0.35, "emission_width_at_300_K_eV": 0.14}}, "ground_state": {"method": "r²SCAN+rVV10", "program": "our DFT code", "energy_above_hull_meV_per_atom": 0, "magnetic_order": "none"}, "notes_on_the_results": {"notes": ["Aligned by the mean electrostatic potential, HSE06's valence-band top lies 0.15 eV below r²SCAN+rVV10's, and its conduction-band bottom 0.04 eV above r²SCAN+rVV10's, whose gap is 0.51 eV with the supercell's settings. These values leave out spin–orbit coupling, which narrows the ground state's gap by 0.31 eV. Unless it is said below, a deep level stays put while those edges move, so its depth changes by that edge's shift.", "At a charge of 0, with six unpaired electrons and 93% of the atoms' spin on one Eu, it has 3 Se at 2.99 Å and 3 Te at 3.19 Å, where Bi had 3 Te at 3.04 Å and 3 Se at 3.10 Å. At a charge of −1, with seven unpaired electrons and 97% of the atoms' spin on one Eu, it has 3 Se at 3.00 Å and 3 Te at 3.20 Å, where Bi had 3 Te at 3.04 Å and 3 Se at 3.10 Å.", "At a charge of 0 the defect can capture an electron from the conduction-band bottom, which frees 0.42 eV. The atoms then move, by 1.3 amu^½ Å in mass-weighted distance, and give 0.07 eV to phonons, so the emission peaks at 0.35 eV. Of that relaxation, 0.04 eV is the correction for the cell's size, mostly for the ions' polarisation beyond it. The motion and its forces are only those within the cell. They relax too little within the cell for the phonons' energy to be told from noise, but by a classical estimate the band is 0.14 eV wide at half its height at 300 K. As it came, that energy is 14 meV, for a Huang–Rhys factor of 5.0, which is only for information. The two states' parabolas cross 0.42 eV up, which is the classical barrier to capture without light. Any error in HSE06's gap passes into these energies. This isn't the light of a transition within Eu's own d or f shells, which wasn't calculated. With so little relaxation the barrier can't be told from noise either. In our tests in GaN, this method's emission peaks were 0.15 to 0.9 eV too low.", "Where Eu has a partly filled d or f shell, its levels are less sure, since r²SCAN misplaces such a shell. Spin–orbit coupling is left out, though it is strong in the f shell of Eu. No run was made at a positive charge, since the search stops where PBEsol shows no level of the defect's own for more holes, so such a state isn't ruled out.", "At a charge of −2, where it isn't stable, the last carriers may be the band's own, which only so small a cell holds near the defect. Each charge's spin was set by Hund's rule. An electron that might trap itself beside it wasn't sought. Only the nearest neighbours are listed, so longer bonds may be left out."]}, "run_times": {"this_property": ["Our DFT code, r²SCAN single point, 2 runs (5 atoms): 3 s (64 k-points) and 4 s (338 k-points) on 4 vCPUs (AMD EPYC).", "Our DFT code, r²SCAN single point with band energies, 3 runs (5 atoms): from 6 s (147 k-points, bands at 3 k-points) to 7 s (147 k-points, bands at 88 k-points) on 4 vCPUs (AMD EPYC), summing to 19 s.", "Our DFT code, HSE06 single point with band energies (5 atoms, 100 k-points, bands at 4 k-points): 6.5 min on 16 vCPUs (AMD EPYC).", "Our DFT code, r²SCAN DFPT Γ-point phonons, permittivity and Born charges with their ground state (5 atoms, 338 k-points, further k-points of its own for the field's response): 79 s on 16 vCPUs (AMD EPYC).", "pydefect, finite-size charge corrections, 11 runs: 2 to 4 s each on 4 vCPUs (AMD EPYC), summing to 33 s.", "Its runs, timed or not, include those on the perfect crystal, and any on an element, but not those behind its hull of competing phases."]}}